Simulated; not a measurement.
{"formula": "MnAu2(CN)8·8H2O", "space_group": "P-1", "property": "magnetic ground state among collinear orders", "method": {"name": "r²SCAN+rVV10", "program": "dft", "known_error": "On insulators without a U in our tests, it told rightly whether a magnet has a net moment or is an antiferromagnet in 124 of 135, missed measured ordered moments by 0.4 μB on average, and gave an order to 9 of 22 that really have none. Its competing phases and elements may have used one too. Put on one zero, their energies agreed within 0.13 meV per atom in nine of ten, but about one magnetic run in fifty ended in another state."}, "notes": ["The moments are spins alone, and a site's is that within a sphere whose radius is about 0.4 of its atom's shortest bond.", "The values with spin–orbit coupling rest on a further run, with no atom moved and the spins started along c. All the others leave it out.", "Without a U, the gap in r²SCAN+rVV10 of a compound with moments on an open d shell can be several times too narrow."], "caution": "Some of these results are doubtful; see the notes after them.", "values": {"magnetic_order": "ferromagnetic", "kind_of_order_is_decided_in_this_method": false, "net_moment_μB_per_formula_unit": 5.0, "magnetisation_T": 0.11, "site_moments_μB": {"Mn": 4.21}, "with_spin_orbit": {"sizes_of_spin_moments_μB": {"Mn": 4.21}, "net_spin_moment_μB_per_formula_unit": 5.0}, "without_it_on_the_same_k_points": {"sizes_of_spin_moments_μB": {"Mn": 4.21}, "net_spin_moment_μB_per_formula_unit": 5.0}, "list_of_orders": [{"order": "spins opposed in none of the Mn–Mn pairs at 6.41 Å, all at 8.31 Å and all at 10.25 Å", "energy_meV_per_magnetic_atom": -0.1}, {"order": "spins opposed in all of the Mn–Mn pairs at 6.41 Å, all at 8.31 Å and none at 10.25 Å", "energy_meV_per_magnetic_atom": -0.1}, {"order": "spins opposed in none of the Mn–Mn pairs at 6.41 Å, none at 8.31 Å and all at 10.25 Å", "energy_meV_per_magnetic_atom": -0.1}, {"order": "spins opposed in all of the Mn–Mn pairs at 6.41 Å, none at 8.31 Å and none at 10.25 Å", "energy_meV_per_magnetic_atom": -0.1}, {"order": "parallel spins", "energy_meV_per_magnetic_atom": 0}]}, "structure": {"cell": {"a": 6.406, "b": 8.312, "c": 10.249, "alpha": 93.72, "beta": 104.51, "gamma": 99.54}, "sites": [["Mn", "1a", 0, 0, 0], ["Au", "1f", 0.5, 0, 0.5], ["Au", "1g", 0, 0.5, 0.5], ["C", "2i", 0.0063, 0.4248, 0.6813], ["C", "2i", 0.0984, 0.7299, 0.5891], ["C", "2i", 0.3272, 0.0077, 0.3103], ["C", "2i", 0.4519, 0.2236, 0.5525], ["O", "2i", 0.0181, 0.2654, 0.0303], ["O", "2i", 0.2671, 0.0324, 0.9074], ["O", "2i", 0.4013, 0.4518, 0.163], ["O", "2i", 0.4118, 0.7018, 0.0007], ["N", "2i", 0.0158, 0.3844, 0.7878], ["N", "2i", 0.156, 0.8628, 0.6422], ["N", "2i", 0.2312, 0.0128, 0.1997], ["N", "2i", 0.4271, 0.3536, 0.5842], ["H", "2i", 0.0206, 0.3112, 0.944], ["H", "2i", 0.1478, 0.3315, 0.0972], ["H", "2i", 0.2435, -0.0042, 0.8118], ["H", "2i", 0.262, 0.7227, 0.973], ["H", "2i", 0.3928, 0.125, 0.9355], ["H", "2i", 0.4059, 0.6181, 0.0642], ["H", "2i", 0.4727, 0.4969, 0.2567], ["H", "2i", 0.4995, 0.393, 0.1265]], "relaxed_in": "r²SCAN+rVV10", "starting_structure": "a measured one from the Crystallography Open Database"}, "ground_state": {"method": "r²SCAN+rVV10", "program": "dft", "energy_above_hull_meV_per_atom": 299}, "notes_on_the_results": {"notes": ["By their coarse meshes of k-points, the list's energies can be several meV off.", "The lowest orders that were compared lie within 1 meV per magnetic atom of each other, so in this method the crystal would order only below about 10 K, if at all, unless other pairs of spins couple more strongly.", "Its volume ends 7% smaller than in the measured structure from which it began. The calculation leaves out thermal and zero-point expansion.", "The magnetic order is undecided, since the lowest states are too close to rank with confidence. One of them has opposed spins and no net moment, and the values are for another.", "No state is clearly lower than this one, of those found from eight collinear starts. The list's distances and energies, per Mn, are from rougher runs with fewer k-points, on the structure relaxed from parallel spins. With the full k-points, and relaxed only where that promised a gain, the best other state lies 0.1 meV per Mn lower. That is so slight that parallel spins are shown by convention. The list leaves out further states, from 0.0 up.", "Holding a net 1 μB per Mn in place of 5 costs 1.8 eV with no atom moved, so that wasn't relaxed. Holding a net 3 μB per Mn in place of 5 costs 1.6 eV with no atom moved, so that wasn't relaxed."]}}